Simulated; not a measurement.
{"formula": "La2Ga6Al", "space_group": "P-3m1", "property": "electric field gradients and quadrupole couplings", "method": {"name": "r²SCAN", "program": "dft", "known_error": "In our tests on 74 crystals, 83 quadrupole couplings of various elements lay typically 10% from the measured ones, and within 25% four times in five, though small ones can be far off."}, "notes": ["The gradients are for atoms at rest. Vzz is the tensor's principal value of largest size. A coupling is the size of eQVzz/h, for the isotope's tabulated quadrupole moment Q (Stone, IAEA, INDC(NDS)-0833, 2021)."], "caution": "Some of these results are doubtful; see the notes after them.", "values": {"sites": {"La": {"Vzz_1e21_V_per_m2": 1.27, "asymmetry": 0.0, "isotope": "139La", "quadrupole_coupling_size_MHz": 6.35, "highest_NQR_line_MHz": 1.36}, "Ga": {"Vzz_1e21_V_per_m2": 5.82, "asymmetry": 0.99, "isotope": "69Ga", "quadrupole_coupling_size_MHz": 24.1, "highest_NQR_line_MHz": 13.9}, "Al": {"Vzz_1e21_V_per_m2": -0.81, "asymmetry": 0.0, "Vzz_axis": "along c", "isotope": "27Al", "quadrupole_coupling_size_MHz": 2.88, "highest_NQR_line_MHz": 0.864}}}, "structure": {"cell": {"a": 6.091, "c": 5.747}, "sites": [["La", "2d", "1/3", "2/3", 0.1534], ["Ga", "6i", 0.177, 0.823, 0.6621], ["Al", "1a", 0, 0, 0]], "relaxed_in": "r²SCAN", "starting_structure": "a calculated one from the Alexandria database"}, "ground_state": {"method": "r²SCAN", "program": "dft", "energy_above_hull_meV_per_atom": 34, "magnetic_order": "none"}, "notes_on_the_results": {"notes": ["By Löwdin's projections, Al's p orbital along the axis of Vzz holds 0.69 electrons, and the two across it 0.69 each on average. These counts move charge from anions to cations, so they compare only between sites with like neighbours, and to about 0.03 electron. In our tests an imbalance of under 0.2 electron followed the gradient poorly.", "At La and Ga, a coarser mesh of k-points may change the gradient by up to a quarter, or by 0.04 × 10²¹ V/m² where it is small.", "Where the asymmetry is near 1, Vzz's sign and axis say little."]}, "run_times": {"this_property": ["r²SCAN single point with electric field gradients, 2 runs (9 atoms): 9 s (1,188 k-points) and 19 s (2,688 k-points) on 16 vCPUs (AMD EPYC).", "r²SCAN single point (9 atoms, 576 k-points): 25 s on 4 vCPUs (AMD EPYC).", "Together these used 9.1 vCPU-minutes."]}}